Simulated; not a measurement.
{"formula": "Lu4Zr3O12", "space_group": "P-1", "property": "band gap", "method": {"name": "HSE06, without phonons or spin–orbit coupling, but for the values that name the coupling", "program": "dft"}, "notes": ["HSE06's band edges were sought on its k-mesh, at points where the ground state's bands lie at or near their edges, and where its own levels pointed to a narrower gap. So a place that symmetry doesn't fix is usually taken from those bands, and is only rough.", "The change that spin–orbit coupling makes to the gap is from HSE06 made self-consistent with it.", "Coordinates of k are in the reciprocal axes of the conventional cell."], "values": {"band_gap_eV": 5.84, "gap_type": "indirect", "valence_top_at": "near k = (0.02, 0.46, −0.29)", "conduction_bottom_at": "zone-boundary point k = (0.5, 0, 0)", "least_direct_gap_eV": 5.96, "least_direct_gap_at": "near k = (0.36, −0.04, 0.11)", "band_gap_with_spin_orbit_eV": 5.83, "least_direct_gap_with_spin_orbit_eV": 5.94}, "structure": {"cell": {"a": 6.267, "b": 6.287, "c": 6.432, "alpha": 99.78, "beta": 98.94, "gamma": 99.42}, "sites": [["Lu", "2i", 0.307, 0.1355, 0.6108], ["Lu", "2i", 0.3892, 0.6984, 0.865], ["Zr", "1a", 0, 0, 0], ["Zr", "2i", 0.1498, 0.6048, 0.3257], ["O", "2i", 0.0335, 0.6767, 0.8922], ["O", "2i", 0.0814, 0.9207, 0.3111], ["O", "2i", 0.1736, 0.4278, 0.5738], ["O", "2i", 0.3162, 0.0706, 0.9404], ["O", "2i", 0.4153, 0.5804, 0.1783], ["O", "2i", 0.416, 0.8132, 0.5683]], "relaxed_in": "r²SCAN", "starting_structure": "a calculated one from the Materials Project"}, "ground_state": {"method": "r²SCAN", "program": "dft", "energy_above_hull_meV_per_atom": 0, "band_gap_eV": 4.59, "magnetic_order": "none"}, "notes_on_the_results": {"on_the_method": {"known_error": "In our tests on crystals other than halides to which it gave 4 to 6 eV, HSE06 missed 14 measured band gaps by 0.4 eV on average, nearly always too narrow, and 28 edges of absorption by as much, either way."}}, "run_times": {"this_property": ["HSE06 single point with band energies, 2 runs (19 atoms, bands at 7 k-points): 20 s (3×3×3 k-mesh) and 24 s (18 k-points) on 16 vCPUs (AMD EPYC).", "r²SCAN+SOC single point with band energies (19 atoms, 36 k-points, with a search for the band edges over many further k-points): 4 s on one H100 GPU.", "HSE06+SOC single point with band energies (19 atoms, 18 k-points, bands at 4 k-points): 2.0 min on 32 vCPUs (AMD EPYC).", "Together these used 75 vCPU-minutes and 4 s of an H100."]}}